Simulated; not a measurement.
{"formula": "CuMnPdO4", "space_group": "Imma", "property": "effective masses", "method": {"name": "r²SCAN+U without spin–orbit coupling or phonons, as the bare bands' conductivity masses, averaged over each edge's carriers at 300 K", "program": "The DFT code and BoltzTraP2 26.3.1"}, "notes": ["A carrier's mass is the harmonic mean over directions.", "The distance to the next band is the least at one k-point, among the states within 0.1 eV of the edge.", "The moments are held in their order, which a real crystal may have lost at 300 K. Another order, even of nearly the same energy, can halve or double a heavy mass.", "These masses can depend strongly on the U, and with the same U two codes differed by a quarter in one of our tests. Real carriers in such a crystal may hop as small polarons, which are left out.", "Coordinates of k are in the reciprocal axes of the conventional cell.", "The remaining notes are on the crystal's structure and ground state.", "r²SCAN binds monovalent Cu in oxides too weakly against divalent Cu and the metal, by about 0.1 eV for each Cu atom in our test against measurement. So it makes Cu₂O unstable against CuO and Cu, though the real one is stable.", "In our tests on oxides, the gap in r²SCAN with a U missed measured ones by 0.5 eV on average, and was about as often too wide as too narrow.", "r²SCAN+U can choose the wrong magnetic order, or give one to a crystal that really has none."], "caution": "Some of these results are doubtful; see the notes after them.", "structure": {"cell": {"a": 5.798, "b": 6.017, "c": 8.805}, "sites": [["Cu", "4e", 0, 0.25, 0.6392], ["Mn", "4c", 0.25, 0.25, 0.25], ["Pd", "4a", 0, 0, 0], ["O", "8h", 0, 0.0299, 0.2323], ["O", "8i", 0.2368, 0.25, 0.9996]], "relaxed_in": "r²SCAN+U (U = 1.7 eV on Mn)", "starting_structure": "a calculated one from the Alexandria database"}, "values": {"electron_mass_mₑ": 0.72, "electron_masses_by_direction_mₑ": {"along a": 0.47, "along c": 0.78, "along b": 1.3}, "electron_density_of_states_mass_mₑ": 0.76, "effective_density_of_conduction_states_at_300_K_per_cm3": 1.7e+19, "conduction_bottom_at": "zone-boundary point k = (0, 0, 1)", "distance_to_the_next_conduction_band_of_its_spin_eV": 0.42, "hole_mass_mₑ": 3.0, "hole_masses_by_direction_mₑ": {"along c": 2.3, "along a": 3.5, "along b": 3.6}, "hole_density_of_states_mass_mₑ": 4.5, "effective_density_of_valence_states_at_300_K_per_cm3": 2.4e+20, "valence_top_at": "near k = (0.15, 0, 0.15)", "distance_to_the_next_valence_band_of_its_spin_eV": 0.01}, "ground_state": {"method": "r²SCAN+U", "program": "dft", "energy_above_hull_meV_per_atom": 100, "magnetic_order": "antiferromagnetic"}, "notes_on_the_results": {"notes": ["HSE06 puts the valence top at Γ, so the holes' masses may differ from these.", "The gap of these bands, 0.20 eV, is well under HSE06's, 0.73, but HSE06 can overstate the gaps of such compounds, so either may be the nearer.", "The real crystal may be a metal, without these band edges."], "on_the_method": {"known_error": "We have no test on magnets or on bands as narrow as its holes', whose masses depend strongly on the functional and the U, and whose real carriers often hop as small polarons."}}, "run_times": {"this_property": ["r²SCAN+U single point with band energies, 6 runs (14 atoms, 245 k-points, spin-polarised): from 11 s (bands at 1 k-point) to 37 s (bands at 320 k-points) on 16 vCPUs (AMD EPYC), summing to 2.6 min.", "BoltzTraP2, band interpolation and Boltzmann transport (14 atoms, 12 bands, 616 irreducible k-points): 16 s on 4 vCPUs (AMD EPYC).", "Together these used 43 vCPU-minutes."]}}